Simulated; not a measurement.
{"formula": "BaLa3Se4", "space_group": "Cmmm", "property": "orbital make-up of the electronic states", "method": {"name": "r²SCAN+rVV10, with Löwdin's projections of the states", "program": "our DFT code", "known_error": "In our tests on 61 crystals, our DFT code and VASP agreed within 0.05 eV on a centre and 1 point on a share nine times in ten, but another choice of orbitals often changes a share by 10 to 60% of itself, and typically moves a centre by 0.1 eV, or by 0.3 for an early metal's d and 0.7 for a metal's p."}, "notes": ["Our DFT code projects the states on free atoms' orbitals, made orthogonal by Löwdin's method, and our own script averages over energy, so counts and shares are approximate.", "A shell's centre is the mean energy of the middle 80% of its filled states, over all its element's atoms, and its marks are the means around their 10% and 90% points. Its count includes its share of the bonds, so a formally empty shell has one too.", "Energies are from the Fermi level, and states are counted down to −12 eV, or −17 for Ba 5p, La 5d and Se 4p. A shell may have gaps between its marks, so its centre is a mean and needn't be a level. Weight in a distant band can pull a mark far out, and the centre too.", "Densities of states are of both spins, and are converged to about 5%, except beside narrow peaks and in dips. Those at the Fermi level are averaged over about 0.1 eV, so beside a steep edge they take in its tail.", "The rest of the states lies in shells that aren't named, such as most elements' outer s, or in no orbital, as between the atoms. Most metals' empty p shells aren't projected on, so their neighbours' counts and shares take in part of that weight.", "The empty d shell of Ba is projected on for the shares, and not for the counts.", "The d shells of Ba and La are wide enough to take in part of the neighbours' states, so their weight in the filled states and at the Fermi level can be too high.", "The f shell of La is empty in the free atom, so its count is mixed in from other states, and its weight in the filled states and at the Fermi level depends much on the projection.", "These states are calculated without spin–orbit coupling, which would split Ba 5p and Se 4p."], "structure": {"cell": {"a": 8.79, "b": 12.385, "c": 4.361}, "sites": [["Ba", "2a", 0, 0, 0], ["La", "2b", 0.5, 0, 0], ["La", "4f", 0.25, 0.25, 0.5], ["Se", "4h", 0.263, 0, 0.5], ["Se", "4i", 0, 0.2558, 0]], "relaxed_in": "r²SCAN+rVV10", "starting_structure": "a guess, made by putting other elements into a known structure and scaling its cell"}, "values": {"filled_shells": {"Ba 5p": {"electrons_per_atom": 6.0, "centre_eV": -14.08, "lower_mark_eV": -15.0, "upper_mark_eV": -12.8}, "La 5d": {"electrons_per_atom": 2.1, "centre_eV": null, "lower_mark_eV": null, "upper_mark_eV": -0.3}, "La 4f": {"electrons_per_atom": 0.2, "centre_eV": -2.42, "lower_mark_eV": -4.5, "upper_mark_eV": -0.1}, "Se 4p": {"electrons_per_atom": 4.7, "centre_eV": -4.27, "lower_mark_eV": -5.1, "upper_mark_eV": -3.6}}, "states_at_the_fermi_level_per_eV_per_atom": 0.48, "mean_states_per_eV_per_atom_in_ranges_from_the_fermi_level": {"−1.5 to 0 eV": 0.25, "−0.3 to 0 eV": 0.41, "0 to 0.3 eV": 0.61, "0 to 1.5 eV": 2.17}, "shares_at_the_fermi_level_percent": {"La 5d": 63, "La 4f": 15, "Ba 5d": 11, "Se 4p": 6, "the rest": 5}, "states_at_the_fermi_level_per_eV_per_atom_of_its_element": {"Ba 5d": 0.43, "La 5d": 0.8, "La 4f": 0.19, "Se 4p": 0.055}}, "ground_state": {"method": "r²SCAN+rVV10", "program": "our DFT code", "energy_above_hull_meV_per_atom": 38, "magnetic_order": "none"}, "notes_on_the_results": {"notes": ["Part of La 5d lies far down, among the s bands, which pull its lower mark down to −9.6 eV, and can pull its centre too, which comes out at −3.28 eV, so neither is given as a value.", "Within 1.5 eV of the Fermi level the density of states, per eV and atom and averaged over about 0.1 eV, is highest (9.21) at +1.45 eV. Unaveraged, it is under 0.002, as in a gap or a very light band, from about −3.18 to −1.48 eV.", "The remaining notes are on the crystal's structure and ground state.", "Another structure of this formula, one from Alexandria in space group P6_3/mmc, lies 13 meV per atom below the crystal."]}, "run_times": {"this_property": ["Our DFT code, r²SCAN+rVV10 single point with density of states, 2 runs (8 atoms, 200 k-points, 1,215-point k-mesh for the density of states): 19 to 23 s each on 16 vCPUs (AMD EPYC).", "Of these, the runs added for the analysis of the shells (methods run: r²SCAN+rVV10) used 6.1 vCPU-minutes.", "Of these, the runs added for the analysis of the Fermi level (methods run: r²SCAN+rVV10) used 5.1 vCPU-minutes.", "A calculation may also rest on runs that weren't added for it."]}}